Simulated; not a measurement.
{"formula": "NiGeTe", "space_group": "P2_1/c", "property": "plasma frequency and Fermi velocity", "method": {"name": "r²SCAN", "program": "The DFT code and BoltzTraP2 26.3.1", "known_error": "In our tests on 28 metals, its plasma frequencies missed the measured ones by 13% in the median and were mostly too high, most of all in the magnets Fe and FeSn, at 1.7 and 2.6 times the measured."}, "notes": ["BoltzTraP2 interpolated the bands from 5229 irreducible k-points. The sums over the Fermi surface are at 300 K, without spin–orbit coupling. The plasma frequency is Drude's, unscreened. All electrons are taken to have one mean free path λ, which isn't calculated. Correlations that make electrons heavier are left out."], "values": {"plasma_frequency_eV": 2.2, "rms_fermi_velocity_1e5_m_per_s": 3.89, "resistivity_times_mean_free_path_1e-16_ohm_m2": 41.6, "lowest_plasma_frequency_eV": 2.05, "highest_plasma_frequency_eV": 2.32, "resistivity_times_mean_free_path_along_best_axis_1e-16_ohm_m2": 37.1, "resistivity_times_mean_free_path_along_worst_axis_1e-16_ohm_m2": 49.2}, "structure": {"cell": {"a": 6.277, "b": 6.08, "c": 6.236, "beta": 106.08}, "sites": [["Ni", "4e", 0.2378, 0.0141, 0.2526], ["Ge", "4e", 0.1279, 0.1413, 0.8732], ["Te", "4e", 0.3447, 0.6311, 0.1557]], "relaxed_in": "r²SCAN", "starting_structure": "a calculated one from the Alexandria database"}, "ground_state": {"method": "r²SCAN", "program": "dft", "energy_above_hull_meV_per_atom": 33, "magnetic_order": "none"}, "notes_on_the_results": {"notes": ["The plasma frequency is 2.32 eV along b, 2.22 at 7° from [10−1] and 2.05 at 7° from [101], with a root mean square of 2.20. On their own k-mesh, these sums have 0.23 states per eV and atom at the Fermi level.", "The resistivity times λ is 37.1 × 10⁻¹⁶ Ω m² along b, 40.4 at 7° from [10−1] and 49.2 at 7° from [101], with a harmonic mean of 41.6.", "The remaining notes are on the crystal's structure and ground state.", "Another structure of this formula, one built by analogy in space group Pbca, lies 7 meV per atom below the crystal."]}, "run_times": {"this_property": ["r²SCAN single point with band energies, 14 runs (12 atoms, 192 k-points): from 15 s (bands at 273 k-points) to 45 s (bands at 930 k-points) on 16 vCPUs, summing to 7.4 min.", "BoltzTraP2, band interpolation and Boltzmann transport, 4 runs (12 atoms): from 3 s (6 bands, 100 irreducible k-points) to 14 s (7 bands, 1,860 irreducible k-points) on 4 vCPUs (AMD EPYC), summing to 26 s.", "BoltzTraP2, band interpolation and Boltzmann transport (12 atoms, 7 bands, 5,229 irreducible k-points): 64 s on 32 vCPUs (AMD EPYC).", "Together these used 2.6 vCPU-hours."]}}